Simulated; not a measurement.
{"material": "amorphous Si₅₆Li₂₉Y₁₅ oxide", "family": "silicate glasses and oxynitrides", "design": {"base": "Si", "second": "Y", "second_percent": 15, "third": "Li", "third_percent": 29, "fourth": null, "fourth_percent": 0, "nitrogen": 0}, "nominal_atomic_percent": {"Li": 11.65, "O": 59.84, "Si": 22.49, "Y": 6.02}, "method": "One cell of this glass, which learned potentials quenched from the melt and DFT then relaxed. One cell's values scatter about the glass's. Springs kept the hot anions from pairing. So fast a quench leaves more disorder than a real glass has, and the composition may really crystallise or unmix. VASP then calculated the cells in r²SCAN+rVV10 at one k-point, without spin. A cell counts as relaxed if no force is over 0.15 eV/Å. A learned potential proposes how the ions follow a strain or a field, and directions in which it slides are pinned. That can leave one cell's modulus a fifth too high. The moduli are Voigt's averages, an upper bound. Neighbours are counted within 1.32 times the cation's usual distance to its three nearest anions, and their means are over the cations. The mean bond length averages each kind of bond's median. The formation energy is from the elements' crystals and molecules, whose runs had their own cutoff and k-meshes, with no correction. The electrons' responses are plain r²SCAN's. The spectrum is of independent electrons on a finer mesh, with the empty bands raised by HSE06's shift. Tauc's line is fitted where α is 30,000 to 200,000 per cm, and no gap is given where it ends well below the cells' lowest transitions. The index is at 633 nm, from ε∞ in a finite field, with that spectrum's dispersion.", "check_against_measurements": {"summary": "Against measurements on dense films and bulk glasses of oxides and oxynitrides, this method's mean error, and its root-mean-square error in a change, were: density 1% low and 5% (45 cases); Young's modulus 18% low and 21% (29 cases); index 1% high and 3% (34 cases); dielectric constant κ 3% low and 37% (76 cases); Tauc gap 13% low and 23% (31 cases, and 1 with no value). Over amorphous materials of all sorts, they were 1% high and 2% for 50 bond lengths, and 1% high and 13% for 53 coordination numbers. No formation energy or thermal conductivity was compared.", "properties": {"density": {"bar": "met", "least_change_taken_as_resolved": "12%"}, "Young's modulus": {"bar": "missed, with an error in a change of 21% (23% among films), against a bar of 11% and 64% for predicting no change", "least_change_taken_as_resolved": "26%"}, "refractive index": {"bar": "missed, with an error in a change of 4.1% among films, against a bar of 3.5% and 19% for predicting no change", "least_change_taken_as_resolved": "7%"}, "dielectric constant κ": {"bar": "missed, with an error in a change of 37% (45% among films), against a bar of 15% and 90% for predicting no change", "least_change_taken_as_resolved": "57%"}, "Tauc gap": {"bar": "missed, with an error in a change of 23%, against a bar of 9% and 39% for predicting no change", "least_change_taken_as_resolved": "26%"}, "mean bond length": {"bar": "missed, with an error in a change of 2.7% among films, against a bar of 2% and 22% for predicting no change", "least_change_taken_as_resolved": "4%"}, "mean coordination number": {"bar": "missed, with an error in a change of 13% (15% among films), against a bar of 10% and 69% for predicting no change", "least_change_taken_as_resolved": "17%"}}}, "atoms_in_the_cell": {"Li": 11, "O": 60, "Si": 22, "Y": 7}, "density_g_per_cm3": 3.055, "youngs_modulus_gpa": 59.34, "mean_coordination": 4.4, "mean_bond_length_angstrom": 1.901, "formation_energy_ev_per_atom": -3.044, "bulk_modulus_gpa": 49.439, "shear_modulus_gpa": 22.824, "failures": [], "structure_from_the_learned_potential": {"cubic_cell_side_angstrom": 10.784, "positions_angstrom": {"Li": [[1.412, 5.207, 1.945], [6.758, 9.659, 1.188], [10.683, 3.23, 3.093], [6.484, 1.021, 2.73], [4.105, 8.023, 2.164], [10.68, 1.103, 8.631], [2.055, 9.29, 4.135], [4.075, 0.185, 2.569], [4.127, 4.787, 6.919], [5.853, 5.454, 3.527], [3.81, 3.056, 1.891]], "O": [[4.765, 6.612, 0.892], [4.256, 1.238, 4.225], [7.559, 4.758, 4.135], [8.424, 5.856, 8.272], [7.214, 9.659, 7.128], [9.829, 6.407, 0.448], [0.68, 9.685, 0.018], [9.074, 2.543, 4.441], [8.168, 2.771, 0.976], [4.147, 6.534, 5.903], [3.076, 8.994, 0.888], [7.08, 10.053, 4.53], [6.435, 7.017, 7.001], [6.019, 4.594, 7.917], [0.268, 7.581, 9.248], [8.74, 0.487, 5.926], [1.743, 6.478, 0.417], [0.262, 0.73, 4.759], [6.405, 2.4, 4.675], [4.647, 3.914, 3.337], [3.733, 0.986, 9.941], [3.033, 5.898, 8.637], [4.25, 8.46, 7.748], [2.125, 0.533, 1.679], [6.015, 2.231, 10.129], [3.15, 7.775, 3.702], [10.425, 1.545, 1.767], [5.024, 1.297, 1.495], [1.154, 1.774, 10.442], [9.057, 0.895, 10.24], [10.664, 5.401, 3.262], [6.048, 10.42, 10.367], [8.378, 8.698, 10.776], [0.541, 5.002, 9.453], [6.456, 4.565, 0.207], [8.22, 0.29, 1.997], [5.436, 9.385, 2.668], [1.826, 5.885, 5.062], [10.174, 9.984, 8.462], [9.183, 8.743, 5.173], [5.14, 8.887, 5.403], [0.907, 3.466, 4.696], [1.821, 1.397, 8.098], [7.968, 3.305, 9.063], [2.21, 8.361, 6.04], [6.219, 1.802, 7.519], [2.039, 9.27, 8.602], [4.061, 3.122, 5.906], [7.373, 6.684, 1.259], [9.164, 8.058, 2.462], [1.506, 4.111, 7.322], [0.93, 9.335, 2.631], [6.693, 7.34, 4.008], [2.874, 3.454, 9.497], [7.916, 3.56, 6.51], [6.167, 6.712, 9.549], [10.099, 5.466, 5.741], [1.743, 3.201, 1.871], [3.324, 10.695, 6.582], [10.357, 2.271, 6.879]], "Si": [[2.055, 4.644, 8.731], [9.887, 1.552, 5.524], [7.194, 3.217, 10.542], [5.18, 0.957, 10.721], [2.468, 1.866, 9.455], [6.904, 3.197, 7.772], [8.138, 9.78, 5.825], [7.724, 3.373, 4.871], [0.516, 5.017, 4.707], [8.962, 1.321, 0.98], [8.755, 7.517, 0.99], [6.865, 6.024, 8.216], [4.726, 2.8, 4.451], [6.078, 8.804, 3.992], [6.179, 6.144, 0.323], [5.084, 7.71, 6.539], [2.881, 9.299, 7.216], [2.817, 7.114, 5.082], [1.723, 9.741, 1.281], [0.394, 6.403, 10.351], [1.217, 1.84, 1.275], [0.505, 9.189, 9.25]], "Y": [[1.974, 2.17, 6.098], [9.815, 10.05, 3.283], [5.39, 0.459, 6.076], [9.939, 4.396, 7.61], [8.82, 6.607, 4.176], [3.469, 7.459, 10.107], [7.99, 10.092, 9.222]]}}, "structure_relaxed_by_dft": {"cubic_cell_side_angstrom": 10.736, "positions_angstrom": {"Li": [[1.452, 5.201, 1.947], [6.748, 9.603, 1.176], [10.564, 3.234, 3.063], [6.447, 0.982, 2.753], [4.079, 7.981, 2.142], [10.61, 1.115, 8.63], [2.041, 9.3, 4.152], [4.027, 0.178, 2.545], [4.133, 4.767, 6.905], [5.82, 5.447, 3.503], [3.823, 3.051, 1.858]], "O": [[4.717, 6.58, 0.901], [4.198, 1.236, 4.202], [7.529, 4.718, 4.092], [8.398, 5.834, 8.264], [7.144, 9.603, 7.092], [9.778, 6.373, 0.441], [0.649, 9.642, 0.014], [9.042, 2.499, 4.414], [8.142, 2.785, 0.995], [4.134, 6.508, 5.877], [3.067, 8.975, 0.871], [7.074, 9.994, 4.492], [6.423, 6.979, 6.958], [5.991, 4.566, 7.895], [0.252, 7.538, 9.179], [8.701, 0.464, 5.915], [1.743, 6.484, 0.414], [0.285, 0.689, 4.768], [6.376, 2.355, 4.635], [4.619, 3.918, 3.328], [3.704, 0.968, 9.908], [3.038, 5.886, 8.59], [4.24, 8.434, 7.72], [2.111, 0.541, 1.667], [5.999, 2.217, 10.082], [3.129, 7.775, 3.692], [10.385, 1.561, 1.776], [5.002, 1.316, 1.5], [1.13, 1.795, 10.387], [9.028, 0.919, 10.191], [10.607, 5.355, 3.239], [6.004, 10.359, 10.319], [8.351, 8.678, 10.708], [0.557, 4.967, 9.424], [6.41, 4.549, 0.21], [8.183, 0.289, 1.991], [5.413, 9.361, 2.639], [1.826, 5.844, 5.017], [10.11, 9.946, 8.395], [9.147, 8.661, 5.175], [5.119, 8.862, 5.373], [0.894, 3.418, 4.67], [1.806, 1.37, 8.055], [7.953, 3.295, 9.03], [2.183, 8.313, 6.033], [6.237, 1.749, 7.509], [2.026, 9.237, 8.576], [4.08, 3.102, 5.904], [7.329, 6.673, 1.253], [9.12, 8.031, 2.452], [1.511, 4.088, 7.279], [0.92, 9.296, 2.627], [6.643, 7.291, 3.985], [2.891, 3.435, 9.443], [7.873, 3.541, 6.471], [6.121, 6.699, 9.506], [10.05, 5.427, 5.72], [1.767, 3.218, 1.85], [3.308, 10.654, 6.535], [10.297, 2.255, 6.873]], "Si": [[2.064, 4.626, 8.685], [9.856, 1.525, 5.518], [7.169, 3.211, 10.505], [5.152, 0.953, 10.681], [2.452, 1.855, 9.407], [6.882, 3.17, 7.746], [8.104, 9.709, 5.811], [7.694, 3.334, 4.836], [0.513, 4.972, 4.686], [8.926, 1.331, 0.986], [8.715, 7.494, 0.975], [6.838, 5.999, 8.189], [4.703, 2.789, 4.426], [6.047, 8.763, 3.96], [6.132, 6.124, 0.327], [5.075, 7.685, 6.507], [2.863, 9.266, 7.19], [2.8, 7.083, 5.059], [1.703, 9.7, 1.269], [0.396, 6.376, 10.301], [1.218, 1.856, 1.27], [0.481, 9.147, 9.194]], "Y": [[1.998, 2.134, 6.058], [9.759, 10.0, 3.287], [5.383, 0.458, 6.039], [9.901, 4.365, 7.599], [8.78, 6.56, 4.15], [3.475, 7.458, 10.043], [7.934, 10.083, 9.164]]}}, "run_times": ["melt and quench on the learned potential PET-MAD-S 1.6 (with VASP's single points, to correct its pressure), 6 runs (100 to 102 atoms): 3,587 to 6,540 s each on 4 vCPUs (AMD EPYC, Intel Xeon).", "r²SCAN+rVV10 relaxation in VASP, 6 runs (100 to 102 atoms): 221 to 1,115 s each on 16 vCPUs (AMD EPYC, Intel Xeon).", "r²SCAN response to a field in VASP, 4 runs (102 atoms): 1,320 to 1,539 s each on 16 vCPUs (AMD EPYC, Intel Xeon).", "r²SCAN+rVV10 force constants in VASP, 4 runs (102 atoms): 397 to 721 s each on 16 vCPUs (AMD EPYC, Intel Xeon).", "r²SCAN+rVV10 elastic constants in VASP, 6 runs (100 to 102 atoms): 611 to 1,401 s each on 16 vCPUs (AMD EPYC, Intel Xeon).", "HSE06 levels in VASP, 4 runs (102 atoms): 133 to 190 s each on 16 vCPUs (AMD EPYC).", "r²SCAN optical spectrum in VASP, 4 runs (102 atoms): 588 to 1,184 s each on 16 vCPUs (AMD EPYC, Intel Xeon)."]}